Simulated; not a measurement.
{"formula": "LaPdSb", "space_group": "P6_3/mmc", "property": "Bader charges", "method": {"name": "r²SCAN+rVV10, with Bader's analysis of the density", "program": "our DFT code", "known_error": "In our tests on over 100 crystals, our DFT code's and VASP's mean charges of an element differed by 0.01 e in the median, and by about 0.3 e at most, in perchlorates, where our DFT code's match a calculation with all the electrons."}, "notes": ["A Bader charge is not an oxidation state: in a salt it's usually smaller, and in an alloy it also counts how the atoms share the space.", "Our own script averages the atoms' charges, and gives any maximum of the density on a bond between two like atoms of a non-metal or metalloid to those atoms.", "Electrons between the atoms, as in an electride, count as an atom's unless the density has a maximum there.", "The values leave out spin–orbit coupling.", "The remaining notes are on the crystal's structure and ground state.", "A crystal with this formula and space group has been made, but this one began from another, predicted structure, and needn't have the same arrangement of atoms."], "structure": {"cell": {"a": 4.602, "c": 16.491}, "sites": [["La", "2a", 0, 0, 0], ["La", "2b", 0, 0, 0.25], ["Pd", "4f", "1/3", "2/3", 0.1316], ["Sb", "4f", "1/3", "2/3", 0.6208]], "relaxed_in": "r²SCAN+rVV10", "starting_structure": "a calculated one from the Alexandria database"}, "values": {"mean_charges_e": {"La": 1.61, "Pd": -0.84, "Sb": -0.77}, "mean_basin_volumes_Å3": {"La": 22.5, "Pd": 23.6, "Sb": 29.5}}, "ground_state": {"method": "r²SCAN+rVV10", "program": "our DFT code", "energy_above_hull_meV_per_atom": 6, "magnetic_order": "none"}, "notes_on_the_results": {"notes": ["The remaining notes are on the crystal's structure and ground state.", "The crystal lies 6 meV per atom above another structure of this formula, one from the Materials Project in space group P6_3/mmc too but with its atoms arranged differently."]}, "run_times": {"this_property": ["Our DFT code, r²SCAN+rVV10 single point with Bader charges (12 atoms, 363 k-points): 70 s on 4 vCPUs (Intel Xeon)."]}}